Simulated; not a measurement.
{"formula": "TiRhIrPt", "space_group": "Pmmm", "property": "optical response and colour of a metal", "method": {"name": "r²SCAN", "program": "dft", "known_error": "In our tests on 21 metals, its reflectance near 633 nm missed the measured one by 4 percentage points in the median, but by 19 to 28 in copper, TiN and AuAl₂, and in an earlier test by 38 in VN."}, "notes": ["The spectrum is that of independent particles, without local fields or spin–orbit coupling. The free electrons' damping isn't calculated, but taken as 0.1 eV. The transitions between bands are smeared by 0.1 eV, and their lifetimes, which would smooth peaks and dips, are left out.", "A reflectance is a flat surface's at normal incidence, and the colour is that of its mirror reflection in daylight. They and ε are means over polarisations. The film is free-standing and has that mean ε, and the sunlight is AM1.5G. The sphere is far smaller than the wavelength, and a value for a range is a mean over photon energy.", "The lowest plasmon is taken as the first energy at which ε₁ rises through zero with an ε₂ under 2, or under 5 if that zero is sharp. The strongest peak of energy loss can lie far higher. Over 8 eV ε₁ often grazes zero, so the plasmon can be many eV wide, and another zero could have counted. Its energy hasn't been tested against measurement."], "structure": {"cell": {"a": 3.81, "b": 3.862, "c": 3.901}, "sites": [["Ti", "1a", 0, 0, 0], ["Rh", "1d", 0.5, 0, 0.5], ["Ir", "1f", 0.5, 0.5, 0], ["Pt", "1g", 0, 0.5, 0.5]], "relaxed_in": "r²SCAN", "starting_structure": "a calculated one from the Alexandria database"}, "values": {"unscreened_plasma_energy_of_free_electrons_eV": 5.38, "least_unscreened_plasma_energy_over_polarisations_eV": 5.12, "polarisation_of_plasmon_and_onset": "none, as they are those of the mean ε", "lowest_plasmon_eV": 12.05, "interband_onset_eV": null, "reflectance_percent": {"450 nm": 68, "550 nm": 64, "633 nm": 65, "650 nm": 65}, "permittivity_at_633_nm": {"ε1": 13, "ε2": 51}, "interband_ε2": {"0.5 eV": 13, "0.75 eV": 21, "1 eV": 37, "1.25 eV": 34, "1.5 eV": 31, "2 eV": 49, "3 eV": 35, "5 eV": 6.8}, "colour_CIELAB": {"L*": 84, "a*": 2, "b*": -3, "C*": 3}, "sunlight_absorbed_by_an_opaque_piece_percent": 37, "daylight_through_a_10_nm_film_percent": 8, "width_of_hyperbolic_range_eV": 0.0, "absorption_of_a_small_sphere_in_water_um2_per_um3": {"400 to 700 nm": 5.7, "700 to 1350 nm": 2.6}, "mean_interband_ε2_from_800_to_2500_nm": 28}, "ground_state": {"method": "r²SCAN", "program": "dft", "energy_above_hull_meV_per_atom": 7, "magnetic_order": "none"}, "notes_on_the_results": {"notes": ["The free electrons' plasma energy is 5.38 eV (5.1 along a, 5.3 along b and 5.7 along c). The mean ε₁ first rises through zero at 0.70 eV, but with an ε₂ of 25 that is too damped to count as a plasmon. The lowest zero that is sharp, or has little loss, is the plasmon at 12.05 eV.", "Up to 8 eV, the mean ε₂ of the transitions between bands has local peaks of 39 at 1.1 eV and 51 at 1.9 eV. It is already over 1 at 0.3 eV, the lowest energy that is looked at, so no onset is given. A clear window, in which it stays under 1 just above the plasmon, is looked for only where the plasmon lies under 5 eV.", "At 633 nm, depending on the polarisation, it reflects 65% along a, 67% along b and 62% along c, a contrast of 5 points.", "Between 0.5 and 5 eV, a small sphere of it in water absorbs with its most prominent peak at 0.69 eV, where its cross-section for each volume is 3.2 μm² per μm³ and ε is −6.2 + 18i for the polarisation that absorbs most. By 5 eV that cross-section has risen further, to 57. The sphere's plasmon needs ε₁ near −3.5 and a small ε₂.", "From 2.27 eV to 2.75 eV, ε₁ is negative for one polarisation and positive for another. But to count as hyperbolic it has to be larger in size than ε₂ in both, and no such range is 0.05 eV wide. Within that stretch it comes nearest at 2.56 eV, where ε is 4.2 + 51i along a, −4.8 + 41i along b and 4.6 + 39i along c."]}, "run_times": {"this_property": ["r²SCAN single point with independent-particle optics (4 atoms, 1,024 k-points, 72 bands, k·p interpolation between the k-points): 64 s on 4 vCPUs (AMD EPYC)."]}}